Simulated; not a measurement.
{"series": "Responses to fields and strains: ZrO2 with 2 X on cation sites, in a cell of 32 formula units, as a (001) film at +1% strain", "what_changes": "the element X", "about": "These values are gathered from the members' own records, and the series may have further members that aren't given here. A pair of members is compared in the methods that have both. The methods disagree on it if two put it in opposite orders, each by more than any stated margin, and it's otherwise too close to tell if one is within that margin. Signs are counted likewise. A percentage is null where the mean size is within the margin. Agreement between methods doesn't show that they're right.", "quantities": [{"quantity": "the polar phase's static permittivity normal to the film", "methods_and_checks": ["DFT, for one domain at 0 K, from structures that the learned potential PET-MAD proposed. Each functional has its own relaxations. Against measurements, the static permittivity of stress-free cells in r²SCAN+rVV10 had errors of −31 to +145% (8 values) in HfO2 and its alloys and −11 to +27% (6 values) in ZrO2 and its alloys."], "members": [{"member": "Si", "note": "No value in r²SCAN+rVV10. It distorted past our own limits for counting it as that phase, or changed its variant."}, {"member": "Ge", "r²SCAN+rVV10": 31.7, "r²SCAN": 33.0, "PBEsol": 32.2, "LDA": 30.1}, {"member": "Ce", "r²SCAN+rVV10": 29.6, "r²SCAN": 30.7, "PBEsol": 30.5, "LDA": 28.3}, {"member": "Ti", "r²SCAN+rVV10": 31.0, "r²SCAN": 32.1, "PBEsol": 31.9, "LDA": 29.5}], "agreement": {"margin": 0.3, "all methods": {"on_each_member's_sign": {"agree": 3, "disagree": 0}, "on_each_pair's_order": {"agree": 2, "disagree": 0, "too_close_to_tell": 1}}, "r²SCAN against r²SCAN+rVV10": {"on_each_member's_sign": {"agree": 3, "disagree": 0}, "on_each_pair's_order": {"agree": 3, "disagree": 0}, "mean_difference": 1.17, "mean_absolute_difference_as_percent_of_the_mean_size": 3.8, "mean_absolute_difference_in_changes_between_members_as_percent_of_their_mean_size": 9.5}, "PBEsol against r²SCAN+rVV10": {"on_each_member's_sign": {"agree": 3, "disagree": 0}, "on_each_pair's_order": {"agree": 2, "disagree": 0, "too_close_to_tell": 1}, "mean_difference": 0.767, "mean_absolute_difference_as_percent_of_the_mean_size": 2.5, "mean_absolute_difference_in_changes_between_members_as_percent_of_their_mean_size": 19.0}, "LDA against r²SCAN+rVV10": {"on_each_member's_sign": {"agree": 3, "disagree": 0}, "on_each_pair's_order": {"agree": 3, "disagree": 0}, "mean_difference": -1.47, "mean_absolute_difference_as_percent_of_the_mean_size": 4.8, "mean_absolute_difference_in_changes_between_members_as_percent_of_their_mean_size": 14.3}}}, {"quantity": "the polar phase's e33, in C/m²", "methods_and_checks": ["DFT, for one domain at 0 K, from structures that the learned potential PET-MAD proposed. Each functional has its own relaxations. Signs are for an axis along the polarisation, as counted from the fluorite structure. This quantity wasn't checked against measurements in HfO2 or ZrO2."], "members": [{"member": "Si", "note": "No value in r²SCAN+rVV10. It distorted past our own limits for counting it as that phase, or changed its variant."}, {"member": "Ge", "r²SCAN+rVV10": -2.07, "r²SCAN": -1.97, "PBEsol": -1.97, "LDA": -2.16}, {"member": "Ce", "r²SCAN+rVV10": -2.08, "r²SCAN": -1.9, "PBEsol": -1.96, "LDA": -2.16}, {"member": "Ti", "r²SCAN+rVV10": -2.24, "r²SCAN": -1.95, "PBEsol": -2.15, "LDA": -2.49}], "agreement": {"margin": 0.015, "all methods": {"on_each_member's_sign": {"agree": 3, "disagree": 0}, "on_each_pair's_order": {"agree": 1, "disagree": 1, "too_close_to_tell": 1}}, "r²SCAN against r²SCAN+rVV10": {"on_each_member's_sign": {"agree": 3, "disagree": 0}, "on_each_pair's_order": {"agree": 1, "disagree": 1, "too_close_to_tell": 1}, "mean_difference": 0.19, "mean_absolute_difference_as_percent_of_the_mean_size": 8.9, "mean_absolute_difference_in_changes_between_members_as_percent_of_their_mean_size": 111.8}, "PBEsol against r²SCAN+rVV10": {"on_each_member's_sign": {"agree": 3, "disagree": 0}, "on_each_pair's_order": {"agree": 2, "disagree": 0, "too_close_to_tell": 1}, "mean_difference": 0.103, "mean_absolute_difference_as_percent_of_the_mean_size": 4.9, "mean_absolute_difference_in_changes_between_members_as_percent_of_their_mean_size": 17.6}, "LDA against r²SCAN+rVV10": {"on_each_member's_sign": {"agree": 3, "disagree": 0}, "on_each_pair's_order": {"agree": 2, "disagree": 0, "too_close_to_tell": 1}, "mean_difference": -0.14, "mean_absolute_difference_as_percent_of_the_mean_size": 6.6, "mean_absolute_difference_in_changes_between_members_as_percent_of_their_mean_size": 100.0}}}, {"quantity": "the polar phase's d33 with its plane clamped, in pm/V", "methods_and_checks": ["DFT, for one domain at 0 K, from structures that the learned potential PET-MAD proposed. Each functional has its own relaxations. Signs are for an axis along the polarisation, as counted from the fluorite structure. This quantity wasn't checked against measurements in HfO2 or ZrO2."], "members": [{"member": "Si", "note": "No value in r²SCAN+rVV10. It distorted past our own limits for counting it as that phase, or changed its variant."}, {"member": "Ge", "note": "Its own record lists a doubt. The polar phase's softest strain has a modulus of 48 GPa in r²SCAN+rVV10, 34 GPa in r²SCAN, 46 GPa in PBEsol and 60 GPa in LDA, so the constants d that involve it are uncertain.", "r²SCAN+rVV10": -5.75, "r²SCAN": -5.58, "PBEsol": -5.71, "LDA": -6.0}, {"member": "Ce", "r²SCAN+rVV10": -5.94, "r²SCAN": -5.34, "PBEsol": -5.76, "LDA": -6.21}, {"member": "Ti", "r²SCAN+rVV10": -6.46, "r²SCAN": -5.49, "PBEsol": -6.48, "LDA": -7.39}], "agreement": {"margin": 0.05, "all methods": {"on_each_member's_sign": {"agree": 3, "disagree": 0}, "on_each_pair's_order": {"agree": 1, "disagree": 2}}, "r²SCAN against r²SCAN+rVV10": {"on_each_member's_sign": {"agree": 3, "disagree": 0}, "on_each_pair's_order": {"agree": 1, "disagree": 2}, "mean_difference": 0.58, "mean_absolute_difference_as_percent_of_the_mean_size": 9.6, "mean_absolute_difference_in_changes_between_members_as_percent_of_their_mean_size": 112.7}, "PBEsol against r²SCAN+rVV10": {"on_each_member's_sign": {"agree": 3, "disagree": 0}, "on_each_pair's_order": {"agree": 2, "disagree": 0, "too_close_to_tell": 1}, "mean_difference": 0.0667, "mean_absolute_difference_as_percent_of_the_mean_size": 1.3, "mean_absolute_difference_in_changes_between_members_as_percent_of_their_mean_size": 28.2}, "LDA against r²SCAN+rVV10": {"on_each_member's_sign": {"agree": 3, "disagree": 0}, "on_each_pair's_order": {"agree": 3, "disagree": 0}, "mean_difference": -0.483, "mean_absolute_difference_as_percent_of_the_mean_size": 8.0, "mean_absolute_difference_in_changes_between_members_as_percent_of_their_mean_size": 95.8}}}, {"quantity": "the tetragonal phase's static permittivity normal to the film, with its fourfold axis in the film's plane", "methods_and_checks": ["DFT, for one domain at 0 K, from structures that the learned potential PET-MAD proposed. Each functional has its own relaxations. Against measurements, the static permittivity of stress-free cells in r²SCAN+rVV10 had errors of −31 to +145% (8 values) in HfO2 and its alloys and −11 to +27% (6 values) in ZrO2 and its alloys."], "members": [{"member": "Si", "note": "In every method the tetragonal cell has distorted with the cell's own period, and only 37 to 53% of the Hf and Zr that could have eight bonds keep them. That can halve its permittivity.", "r²SCAN+rVV10": 44.9, "PBEsol": 37.8, "LDA": 42.5}, {"member": "Ge", "note": "In every method the tetragonal cell has distorted with the cell's own period, and only 47 to 60% of the Hf and Zr that could have eight bonds keep them. That can halve its permittivity.", "r²SCAN+rVV10": 40.4, "PBEsol": 38.6, "LDA": 40.6}, {"member": "Ce", "r²SCAN+rVV10": 80.1, "PBEsol": 89.0, "LDA": 64.5}, {"member": "Ti", "note": "In r²SCAN+rVV10 the tetragonal cell has distorted with the cell's own period, and only 67% of the Hf and Zr that could have eight bonds keep them. That can halve its permittivity.", "r²SCAN+rVV10": 58.0, "LDA": 56.5}], "agreement": {"margin": 0.6, "all methods": {"on_each_member's_sign": {"agree": 4, "disagree": 0}, "on_each_pair's_order": {"agree": 5, "disagree": 1}}, "LDA against r²SCAN+rVV10": {"on_each_member's_sign": {"agree": 4, "disagree": 0}, "on_each_pair's_order": {"agree": 6, "disagree": 0}, "mean_difference": -4.82, "mean_absolute_difference_as_percent_of_the_mean_size": 8.8, "mean_absolute_difference_in_changes_between_members_as_percent_of_their_mean_size": 36.5}, "PBEsol against r²SCAN+rVV10": {"on_each_member's_sign": {"agree": 3, "disagree": 0}, "on_each_pair's_order": {"agree": 2, "disagree": 1}, "mean_difference": 0.0, "mean_absolute_difference_as_percent_of_the_mean_size": 10.8, "mean_absolute_difference_in_changes_between_members_as_percent_of_their_mean_size": 40.3}}}, {"quantity": "the monoclinic phase's static permittivity normal to the film, with its long axis (when stress-free) in the film's plane and its twofold axis in the film's plane", "methods_and_checks": ["DFT, for one domain at 0 K, from structures that the learned potential PET-MAD proposed. Each functional has its own relaxations. Against measurements, the static permittivity of stress-free cells in r²SCAN+rVV10 had errors of −31 to +145% (8 values) in HfO2 and its alloys and −11 to +27% (6 values) in ZrO2 and its alloys."], "members": [{"member": "Si", "r²SCAN+rVV10": 21.0, "r²SCAN": 21.5, "PBEsol": 21.9, "LDA": 20.7}, {"member": "Ge", "r²SCAN+rVV10": 22.5, "r²SCAN": 23.0, "PBEsol": 23.3, "LDA": 22.0}], "agreement": {"margin": 0.2, "all methods": {"on_each_member's_sign": {"agree": 2, "disagree": 0}, "on_each_pair's_order": {"agree": 1, "disagree": 0}}, "r²SCAN against r²SCAN+rVV10": {"on_each_member's_sign": {"agree": 2, "disagree": 0}, "on_each_pair's_order": {"agree": 1, "disagree": 0}, "mean_difference": 0.5, "mean_absolute_difference_as_percent_of_the_mean_size": 2.3, "mean_absolute_difference_in_changes_between_members_as_percent_of_their_mean_size": 0.0}, "PBEsol against r²SCAN+rVV10": {"on_each_member's_sign": {"agree": 2, "disagree": 0}, "on_each_pair's_order": {"agree": 1, "disagree": 0}, "mean_difference": 0.85, "mean_absolute_difference_as_percent_of_the_mean_size": 3.9, "mean_absolute_difference_in_changes_between_members_as_percent_of_their_mean_size": 6.7}, "LDA against r²SCAN+rVV10": {"on_each_member's_sign": {"agree": 2, "disagree": 0}, "on_each_pair's_order": {"agree": 1, "disagree": 0}, "mean_difference": -0.4, "mean_absolute_difference_as_percent_of_the_mean_size": 1.8, "mean_absolute_difference_in_changes_between_members_as_percent_of_their_mean_size": 13.3}}}, {"quantity": "the monoclinic phase's static permittivity normal to the film, with its long axis (when stress-free) along the film's normal and its twofold axis in the film's plane", "methods_and_checks": ["DFT, for one domain at 0 K, from structures that the learned potential PET-MAD proposed. Each functional has its own relaxations. Against measurements, the static permittivity of stress-free cells in r²SCAN+rVV10 had errors of −31 to +145% (8 values) in HfO2 and its alloys and −11 to +27% (6 values) in ZrO2 and its alloys."], "members": [{"member": "Ce", "r²SCAN+rVV10": 17.8, "r²SCAN": 18.2, "PBEsol": 18.4, "LDA": 17.3}, {"member": "Ti", "r²SCAN+rVV10": 17.7, "r²SCAN": 18.3, "PBEsol": 18.3, "LDA": 17.1}], "agreement": {"margin": 0.2, "all methods": {"on_each_member's_sign": {"agree": 2, "disagree": 0}, "on_each_pair's_order": {"agree": 0, "disagree": 0, "too_close_to_tell": 1}}, "r²SCAN against r²SCAN+rVV10": {"on_each_member's_sign": {"agree": 2, "disagree": 0}, "on_each_pair's_order": {"agree": 0, "disagree": 0, "too_close_to_tell": 1}, "mean_difference": 0.5, "mean_absolute_difference_as_percent_of_the_mean_size": 2.8, "mean_absolute_difference_in_changes_between_members_as_percent_of_their_mean_size": null}, "PBEsol against r²SCAN+rVV10": {"on_each_member's_sign": {"agree": 2, "disagree": 0}, "on_each_pair's_order": {"agree": 0, "disagree": 0, "too_close_to_tell": 1}, "mean_difference": 0.6, "mean_absolute_difference_as_percent_of_the_mean_size": 3.4, "mean_absolute_difference_in_changes_between_members_as_percent_of_their_mean_size": null}, "LDA against r²SCAN+rVV10": {"on_each_member's_sign": {"agree": 2, "disagree": 0}, "on_each_pair's_order": {"agree": 0, "disagree": 0, "too_close_to_tell": 1}, "mean_difference": -0.55, "mean_absolute_difference_as_percent_of_the_mean_size": 3.1, "mean_absolute_difference_in_changes_between_members_as_percent_of_their_mean_size": null}}}]}